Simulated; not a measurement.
{"formula": "TiV4Mo", "space_group": "F-43m", "property": "orbital make-up of the electronic states", "method": {"name": "r²SCAN, with Löwdin's projections of the states", "program": "our DFT code", "known_error": "In our tests on 61 crystals, our DFT code and VASP agreed within 0.05 eV on a centre and 1 point on a share nine times in ten, but another choice of orbitals often changes a share by 10 to 60% of itself, and typically moves a centre by 0.1 eV, or by 0.3 for an early metal's d and 0.7 for a metal's p."}, "notes": ["Our DFT code projects the states on free atoms' orbitals, made orthogonal by Löwdin's method, and our own script averages over energy, so counts and shares are approximate.", "A shell's centre is the mean energy of the middle 80% of its filled states, over all its element's atoms, and its marks are the means around their 10% and 90% points. Its count includes its share of the bonds, so a formally empty shell has one too.", "Energies are from the Fermi level, and states are counted down to −17 eV. A shell may have gaps between its marks, so its centre is a mean and needn't be a level. Weight in a distant band can pull a mark far out, and the centre too.", "Densities of states are of both spins, and are converged to about 5%, except beside narrow peaks and in dips. Those at the Fermi level are averaged over about 0.1 eV, so beside a steep edge they take in its tail.", "The rest of the states lies in shells that aren't named, such as most elements' outer s, or in no orbital, as between the atoms. Most metals' empty p shells aren't projected on, so their neighbours' counts and shares take in part of that weight."], "structure": {"cell": {"a": 7.009}, "sites": [["Ti", "4a", 0, 0, 0], ["V", "16e", 0.6253, 0.6253, 0.6253], ["Mo", "4c", 0.25, 0.25, 0.25]], "relaxed_in": "r²SCAN", "starting_structure": "a calculated one from the Alexandria database"}, "values": {"filled_shells": {"Ti 3d": {"electrons_per_atom": 2.8, "centre_eV": -1.0, "lower_mark_eV": -2.8, "upper_mark_eV": -0.1}, "V 3d": {"electrons_per_atom": 4.0, "centre_eV": -1.19, "lower_mark_eV": -2.9, "upper_mark_eV": -0.2}, "Mo 4d": {"electrons_per_atom": 5.4, "centre_eV": -1.5, "lower_mark_eV": -3.0, "upper_mark_eV": -0.4}}, "states_at_the_fermi_level_per_eV_per_atom": 1.86, "mean_states_per_eV_per_atom_in_ranges_from_the_fermi_level": {"−1.5 to 0 eV": 1.94, "−0.3 to 0 eV": 2.29, "0 to 0.3 eV": 0.63, "0 to 1.5 eV": 0.78}, "shares_at_the_fermi_level_percent": {"V 3d": 56, "Ti 3d": 17, "Mo 4d": 10, "the rest": 18}, "states_at_the_fermi_level_per_eV_per_atom_of_its_element": {"Ti 3d": 1.93, "V 3d": 1.55, "Mo 4d": 1.07}}, "ground_state": {"method": "r²SCAN", "program": "our DFT code", "energy_above_hull_meV_per_atom": 56, "magnetic_order": "none"}, "notes_on_the_results": {"notes": ["Within 1.5 eV of the Fermi level the density of states, per eV and atom and averaged over about 0.1 eV, is highest (2.93) at −0.65 eV. It stays above half of that from −0.97 to +0.03 eV. Within 1.5 eV of the Fermi level it is lowest (0.20) at +0.35 eV."]}, "run_times": {"this_property": ["Our DFT code, r²SCAN single point with density of states (6 atoms, 9×9×9 k-mesh, 16×16×16 k-mesh for the density of states): 26 s on 4 vCPUs (AMD EPYC)."]}}